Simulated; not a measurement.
{"material": "amorphous Zn₀.₆Zr₀.₄O₁.₄ on 4H-SiC", "family": "amorphous insulators on GaN and silicon carbide", "design": {"channel": "4H-SiC", "host": "Zn", "guest": "Zr", "share": 0.4, "nitrogen": 0}, "what": "one periodic stack of amorphous Zn₀.₆Zr₀.₄O₁.₄ and 4H-SiC(0001), with two interfaces", "formula": "Zn27Zr18C120H24O75Si120", "method": "Quenched from the melt with the learned potential PET-MAD, and partly relaxed in r²SCAN with the channel's inner planes held. The barriers use this stack's line-up, HSE06 edges for the channel, and dielectric-dependent PBE0 edges for the vibrating glass. The channel is two mirrored halves, whose backs are capped with hydrogen and face each other across a gap.", "check_against_measurements": {"summary": "Barriers for holes were compared with 18 photoemission values from three groups, mostly of simple oxides on GaN. A change of insulator within one group's values was 0.63 eV off, against 1.03 eV for predicting no change, but among the metal oxides alone it was hardly better than predicting no change. Barriers for electrons failed the same check (1.6 eV off, no better than no change), and oxynitrides, the interface's own dipole and the other properties are unchecked.", "properties": {"barrier for holes": {"bar": "missed, with an error in a change of 0.63 eV, where 0.5 was allowed and predicting no change gives 1.03", "least_change_taken_as_resolved": "0.65 eV"}}, "failed": {"barrier for electrons": "an error in a change of 1.63 eV, against a bar of 0.50 and 1.60 for predicting no change"}}, "known_limit": "Against 12 measured cases on GaN and SiC, ten of this method's conduction edges were within about 0.8 eV, as often high as low. MgO's was about 3 eV too low, and that of an oxide of Al and Ti 1.5 eV too high. So a change in the barrier for electrons between insulators was no better than predicting none.", "caveats": ["By our own rule, a cell is partly crystallised if its cations' strongest Bragg peak is over half a perfect crystal's. Glassy ones have 0.15 to 0.4 of it, and some lie between.", "The hybrid's gaps of these glasses can miss those of real films by about 2 eV either way. Silica's is 9.9 eV against a measured 8.9 (Afanas'ev and Stesmans, 2000), and MgO's barriers on GaN are 2.3 eV for holes and 0.1 for electrons, against a measured 1.2 and 2.8 (Supardan and colleagues, 2019)."], "quench_ps": 14.1, "partly_crystallised": false, "strongest_bragg_peak_of_the_cations": 0.233, "barriers_ev": {"electrons": -0.609, "holes": 2.056}, "r2scan_gap_at_one_k_point_ev": 1.832, "largest_force_left_ev_angstrom": 0.247, "structure_from_learned_potential": {"lattice_angstrom": [[9.228, 5.328, 0.0], [-9.228, 5.328, 0.0], [0.0, 0.0, 44.842]], "sites_fractional": [["Si", 0.0028, 0.5071, 0.611], ["Si", 0.1732, 0.8433, 0.6111], ["Si", 0.9976, 0.0046, 0.613], ["Si", 0.1687, 0.3383, 0.6126], ["Si", 0.3362, 0.6715, 0.6115], ["Si", 0.3377, 0.1729, 0.611], ["Si", 0.5023, 0.5051, 0.6124], ["Si", 0.6671, 0.8371, 0.6106], ["Si", 0.5024, 0.0048, 0.6111], ["Si", 0.6718, 0.3371, 0.6103], ["Si", 0.8325, 0.6681, 0.6131], ["Si", 0.8354, 0.1707, 0.6097], ["C", 0.1698, 0.673, 0.5975], ["C", 0.3372, 0.0067, 0.5965], ["C", 0.1671, 0.1699, 0.5985], ["C", 0.3351, 0.5031, 0.5978], ["C", 0.5011, 0.837, 0.5971], ["C", 0.5041, 0.3391, 0.5976], ["C", 0.6681, 0.67, 0.5978], ["C", 0.834, 0.0028, 0.5968], ["C", 0.6687, 0.1699, 0.5966], ["C", 0.836, 0.5048, 0.5969], ["C", 0.0004, 0.8372, 0.599], ["C", 0.0031, 0.3389, 0.5974], ["Si", 0.1671, 0.6677, 0.5552], ["Si", 0.3338, 0.001, 0.5549], ["Si", 0.1664, 0.167, 0.5557], ["Si", 0.3336, 0.5003, 0.5555], ["Si", 0.4999, 0.8337, 0.5551], ["Si", 0.5006, 0.3345, 0.5552], ["Si", 0.6669, 0.6669, 0.5555], ["Si", 0.8336, 0.0002, 0.5549], ["Si", 0.6667, 0.1671, 0.5547], ["Si", 0.8338, 0.5011, 0.5551], ["Si", 0.9997, 0.834, 0.5559], ["Si", 0.0009, 0.3345, 0.5552], ["C", 0.1667, 0.5, 0.5411], ["C", 0.3333, 0.8333, 0.5411], ["C", 0.1667, 1.0, 0.5411], ["C", 0.3333, 0.3333, 0.5411], ["C", 0.5, 0.6667, 0.5411], ["C", 0.5, 0.1667, 0.5411], ["C", 0.6667, 0.5, 0.5411], ["C", 0.8333, 0.8333, 0.5411], ["C", 0.6667, 1.0, 0.5411], ["C", 0.8333, 0.3333, 0.5411], ["C", 0.0, 0.6667, 0.5411], ["C", 0.0, 0.1667, 0.5411], ["Si", 0.1667, 0.5, 0.4988], ["Si", 0.3333, 0.8333, 0.4988], ["Si", 0.1667, 1.0, 0.4988], ["Si", 0.3333, 0.3333, 0.4988], ["Si", 0.5, 0.6667, 0.4988], ["Si", 0.5, 0.1667, 0.4988], ["Si", 0.6667, 0.5, 0.4988], ["Si", 0.8333, 0.8333, 0.4988], ["Si", 0.6667, 1.0, 0.4988], ["Si", 0.8333, 0.3333, 0.4988], ["Si", 0.0, 0.6667, 0.4988], ["Si", 0.0, 0.1667, 0.4988], ["C", 0.1667, 0.6667, 0.4848], ["C", 0.3333, 0.0, 0.4848], ["C", 0.1667, 0.1667, 0.4848], ["C", 0.3333, 0.5, 0.4848], ["C", 0.5, 0.8333, 0.4848], ["C", 0.5, 0.3333, 0.4848], ["C", 0.6667, 0.6667, 0.4848], ["C", 0.8333, 0.0, 0.4848], ["C", 0.6667, 0.1667, 0.4848], ["C", 0.8333, 0.5, 0.4848], ["C", 0.0, 0.8333, 0.4848], ["C", 0.0, 0.3333, 0.4848], ["Si", 0.1667, 0.6667, 0.4427], ["Si", 0.3333, 0.0, 0.4427], ["Si", 0.1667, 0.1667, 0.4427], ["Si", 0.3333, 0.5, 0.4427], ["Si", 0.5, 0.8333, 0.4427], ["Si", 0.5, 0.3333, 0.4427], ["Si", 0.6667, 0.6667, 0.4427], ["Si", 0.8333, 0.0, 0.4427], ["Si", 0.6667, 0.1667, 0.4427], ["Si", 0.8333, 0.5, 0.4427], ["Si", 0.0, 0.8333, 0.4427], ["Si", 0.0, 0.3333, 0.4427], ["C", 1.0, 0.5, 0.4288], ["C", 0.1667, 0.8333, 0.4288], ["C", 0.0, 0.0, 0.4288], ["C", 0.1667, 0.3333, 0.4288], ["C", 0.3333, 0.6667, 0.4288], ["C", 0.3333, 0.1667, 0.4288], ["C", 0.5, 0.5, 0.4288], ["C", 0.6667, 0.8333, 0.4288], ["C", 0.5, 1.0, 0.4288], ["C", 0.6667, 0.3333, 0.4288], ["C", 0.8333, 0.6667, 0.4288], ["C", 0.8333, 0.1667, 0.4288], ["Si", 1.0, 0.5, 0.3865], ["Si", 0.1667, 0.8333, 0.3865], ["Si", 0.0, 0.0, 0.3865], ["Si", 0.1667, 0.3333, 0.3865], ["Si", 0.3333, 0.6667, 0.3865], ["Si", 0.3333, 0.1667, 0.3865], ["Si", 0.5, 0.5, 0.3865], ["Si", 0.6667, 0.8333, 0.3865], ["Si", 0.5, 1.0, 0.3865], ["Si", 0.6667, 0.3333, 0.3865], ["Si", 0.8333, 0.6667, 0.3865], ["Si", 0.8333, 0.1667, 0.3865], ["C", 0.1667, 0.6667, 0.3725], ["C", 0.3333, 0.0, 0.3725], ["C", 0.1667, 0.1667, 0.3725], ["C", 0.3333, 0.5, 0.3725], ["C", 0.5, 0.8333, 0.3725], ["C", 0.5, 0.3333, 0.3725], ["C", 0.6667, 0.6667, 0.3725], ["C", 0.8333, 0.0, 0.3725], ["C", 0.6667, 0.1667, 0.3725], ["C", 0.8333, 0.5, 0.3725], ["C", 0.0, 0.8333, 0.3725], ["C", 0.0, 0.3333, 0.3725], ["H", 0.1667, 0.6667, 0.3486], ["H", 0.3333, 0.0, 0.3486], ["H", 0.1667, 0.1667, 0.3486], ["H", 0.3333, 0.5, 0.3486], ["H", 0.5, 0.8333, 0.3486], ["H", 0.5, 0.3333, 0.3486], ["H", 0.6667, 0.6667, 0.3486], ["H", 0.8333, 0.0, 0.3486], ["H", 0.6667, 0.1667, 0.3486], ["H", 0.8333, 0.5, 0.3486], ["H", 0.0, 0.8333, 0.3486], ["H", 0.0, 0.3333, 0.3486], ["Si", 0.0031, 0.4999, 0.0013], ["Si", 0.1638, 0.8327, 0.9975], ["Si", 0.9989, 0.0009, 0.9994], ["Si", 0.1667, 0.3334, 0.0004], ["Si", 0.3343, 0.6705, 0.9981], ["Si", 0.3331, 0.1697, 0.0], ["Si", 0.5006, 0.5029, 0.0002], ["Si", 0.6653, 0.8362, 0.0003], ["Si", 0.4999, 0.0006, 0.0016], ["Si", 0.6691, 0.3361, 0.0005], ["Si", 0.8348, 0.6676, 0.9999], ["Si", 0.8328, 0.169, 0.0007], ["C", 0.1685, 0.6694, 0.0137], ["C", 0.3313, 0.0009, 0.0131], ["C", 0.1658, 0.1664, 0.014], ["C", 0.3335, 0.5021, 0.0132], ["C", 0.4995, 0.8337, 0.0144], ["C", 0.5012, 0.3361, 0.0139], ["C", 0.6674, 0.669, 0.0135], ["C", 0.8329, 0.0013, 0.0138], ["C", 0.667, 0.169, 0.0146], ["C", 0.835, 0.5017, 0.0143], ["C", 0.9996, 0.8353, 0.0132], ["C", 0.0007, 0.3325, 0.0147], ["Si", 0.1674, 0.6677, 0.0557], ["Si", 0.3323, 0.9997, 0.0557], ["Si", 0.1663, 0.1663, 0.0561], ["Si", 0.3332, 0.5006, 0.0558], ["Si", 0.4995, 0.8329, 0.0562], ["Si", 0.5002, 0.3338, 0.0561], ["Si", 0.6668, 0.6671, 0.056], ["Si", 0.8333, 0.0001, 0.0561], ["Si", 0.6669, 0.1672, 0.0564], ["Si", 0.8337, 0.5005, 0.0562], ["Si", 0.0002, 0.8337, 0.0556], ["Si", 0.0003, 0.3331, 0.0564], ["C", 0.1667, 0.5, 0.0701], ["C", 0.3333, 0.8333, 0.0701], ["C", 0.1667, 1.0, 0.0701], ["C", 0.3333, 0.3333, 0.0701], ["C", 0.5, 0.6667, 0.0701], ["C", 0.5, 0.1667, 0.0701], ["C", 0.6667, 0.5, 0.0701], ["C", 0.8333, 0.8333, 0.0701], ["C", 0.6667, 1.0, 0.0701], ["C", 0.8333, 0.3333, 0.0701], ["C", 0.0, 0.6667, 0.0701], ["C", 0.0, 0.1667, 0.0701], ["Si", 0.1667, 0.5, 0.1123], ["Si", 0.3333, 0.8333, 0.1123], ["Si", 0.1667, 1.0, 0.1123], ["Si", 0.3333, 0.3333, 0.1123], ["Si", 0.5, 0.6667, 0.1123], ["Si", 0.5, 0.1667, 0.1123], ["Si", 0.6667, 0.5, 0.1123], ["Si", 0.8333, 0.8333, 0.1123], ["Si", 0.6667, 1.0, 0.1123], ["Si", 0.8333, 0.3333, 0.1123], ["Si", 0.0, 0.6667, 0.1123], ["Si", 0.0, 0.1667, 0.1123], ["C", 0.1667, 0.6667, 0.1264], ["C", 0.3333, 0.0, 0.1264], ["C", 0.1667, 0.1667, 0.1264], ["C", 0.3333, 0.5, 0.1264], ["C", 0.5, 0.8333, 0.1264], ["C", 0.5, 0.3333, 0.1264], ["C", 0.6667, 0.6667, 0.1264], ["C", 0.8333, 0.0, 0.1264], ["C", 0.6667, 0.1667, 0.1264], ["C", 0.8333, 0.5, 0.1264], ["C", 0.0, 0.8333, 0.1264], ["C", 0.0, 0.3333, 0.1264], ["Si", 0.1667, 0.6667, 0.1685], ["Si", 0.3333, 0.0, 0.1685], ["Si", 0.1667, 0.1667, 0.1685], ["Si", 0.3333, 0.5, 0.1685], ["Si", 0.5, 0.8333, 0.1685], ["Si", 0.5, 0.3333, 0.1685], ["Si", 0.6667, 0.6667, 0.1685], ["Si", 0.8333, 0.0, 0.1685], ["Si", 0.6667, 0.1667, 0.1685], ["Si", 0.8333, 0.5, 0.1685], ["Si", 0.0, 0.8333, 0.1685], ["Si", 0.0, 0.3333, 0.1685], ["C", 1.0, 0.5, 0.1824], ["C", 0.1667, 0.8333, 0.1824], ["C", 0.0, 0.0, 0.1824], ["C", 0.1667, 0.3333, 0.1824], ["C", 0.3333, 0.6667, 0.1824], ["C", 0.3333, 0.1667, 0.1824], ["C", 0.5, 0.5, 0.1824], ["C", 0.6667, 0.8333, 0.1824], ["C", 0.5, 1.0, 0.1824], ["C", 0.6667, 0.3333, 0.1824], ["C", 0.8333, 0.6667, 0.1824], ["C", 0.8333, 0.1667, 0.1824], ["Si", 1.0, 0.5, 0.2246], ["Si", 0.1667, 0.8333, 0.2246], ["Si", 0.0, 0.0, 0.2246], ["Si", 0.1667, 0.3333, 0.2246], ["Si", 0.3333, 0.6667, 0.2246], ["Si", 0.3333, 0.1667, 0.2246], ["Si", 0.5, 0.5, 0.2246], ["Si", 0.6667, 0.8333, 0.2246], ["Si", 0.5, 1.0, 0.2246], ["Si", 0.6667, 0.3333, 0.2246], ["Si", 0.8333, 0.6667, 0.2246], ["Si", 0.8333, 0.1667, 0.2246], ["C", 0.1667, 0.6667, 0.2387], ["C", 0.3333, 0.0, 0.2387], ["C", 0.1667, 0.1667, 0.2387], ["C", 0.3333, 0.5, 0.2387], ["C", 0.5, 0.8333, 0.2387], ["C", 0.5, 0.3333, 0.2387], ["C", 0.6667, 0.6667, 0.2387], ["C", 0.8333, 0.0, 0.2387], ["C", 0.6667, 0.1667, 0.2387], ["C", 0.8333, 0.5, 0.2387], ["C", 0.0, 0.8333, 0.2387], ["C", 0.0, 0.3333, 0.2387], ["H", 0.1667, 0.6667, 0.2625], ["H", 0.3333, 0.0, 0.2625], ["H", 0.1667, 0.1667, 0.2625], ["H", 0.3333, 0.5, 0.2625], ["H", 0.5, 0.8333, 0.2625], ["H", 0.5, 0.3333, 0.2625], ["H", 0.6667, 0.6667, 0.2625], ["H", 0.8333, 0.0, 0.2625], ["H", 0.6667, 0.1667, 0.2625], ["H", 0.8333, 0.5, 0.2625], ["H", 0.0, 0.8333, 0.2625], ["H", 0.0, 0.3333, 0.2625], ["Zr", 0.0003, 0.7991, 0.9033], ["Zn", 0.509, 0.1721, 0.9442], ["O", 0.2856, 0.2219, 0.8612], ["O", 0.5152, 0.224, 0.6978], ["O", 0.5107, 0.5096, 0.6493], ["O", 0.8187, 0.2411, 0.7558], ["Zr", 0.2829, 0.679, 0.8371], ["O", 0.659, 0.8367, 0.9633], ["O", 0.0469, 0.1889, 0.8258], ["O", 0.6049, 0.3081, 0.7592], ["O", 0.7975, 0.0197, 0.9111], ["O", 0.7166, 0.0061, 0.846], ["Zr", 0.9753, 0.5132, 0.8696], ["Zn", 0.8821, 0.2019, 0.8435], ["Zr", 0.5921, 0.9408, 0.9298], ["O", 0.7842, 0.2736, 0.8167], ["O", 0.9945, 0.0101, 0.9621], ["O", 0.1549, 0.2548, 0.9098], ["Zn", 0.5004, 0.7123, 0.6753], ["Zn", 0.6543, 0.3352, 0.8365], ["O", 0.4173, 0.4817, 0.8951], ["Zn", 0.7328, 0.103, 0.79], ["O", 0.6839, 0.3415, 0.6471], ["Zr", 0.7184, 0.8587, 0.8739], ["O", 0.5118, 0.1461, 0.8482], ["O", 0.9438, 0.8653, 0.7439], ["Zn", 0.8446, 0.4953, 0.9452], ["Zn", 0.1767, 0.3331, 0.7941], ["Zn", 0.2774, 0.7668, 0.7241], ["O", 0.94, 0.9233, 0.8717], ["Zr", 0.984, 0.2609, 0.7307], ["O", 0.9983, 0.3333, 0.8743], ["Zn", 0.2419, 0.9239, 0.7949], ["O", 0.4321, 0.9597, 0.7128], ["O", 0.7121, 0.6433, 0.7735], ["O", 0.7596, 0.1552, 0.7016], ["O", 0.2014, 0.0496, 0.6968], ["O", 0.2496, 0.7703, 0.7694], ["O", 0.0041, 0.492, 0.9652], ["Zr", 0.1288, 0.0637, 0.7364], ["O", 0.8275, 0.6584, 0.9632], ["O", 0.5286, 0.5074, 0.7138], ["O", 0.545, 0.0278, 0.7712], ["O", 0.5117, 0.0521, 0.9089], ["Zn", 0.1651, 0.6611, 0.9446], ["O", 0.5396, 0.7985, 0.8974], ["O", 0.6635, 0.8411, 0.7051], ["O", 0.3379, 0.68, 0.9617], ["O", 0.9507, 0.0716, 0.7104], ["O", 0.0055, 0.5143, 0.6479], ["Zn", 0.8886, 0.7558, 0.838], ["Zn", 0.5328, 0.989, 0.8344], ["O", 0.7589, 0.7075, 0.9048], ["Zn", 0.0981, 0.0756, 0.853], ["O", 0.9931, 0.6012, 0.9136], ["O", 0.47, 0.2827, 0.9117], ["Zn", 0.9635, 0.0212, 0.7964], ["Zn", 0.6728, 0.6797, 0.9437], ["Zr", 0.8049, 0.0097, 0.6767], ["O", 0.2178, 0.5897, 0.8766], ["O", 0.7742, 0.4923, 0.7056], ["Zr", 0.358, 0.0215, 0.6764], ["Zr", 0.6043, 0.4272, 0.6783], ["O", 0.834, 0.17, 0.6463], ["Zn", 0.6652, 0.4947, 0.742], ["O", 0.8273, 0.656, 0.6496], ["Zn", 0.9672, 0.5577, 0.7207], ["O", 0.4839, 0.7578, 0.8171], ["Zn", 0.9354, 0.7345, 0.7748], ["Zn", 0.1719, 0.1818, 0.6704], ["O", 0.6743, 0.338, 0.9636], ["Zn", 0.4358, 0.2648, 0.7845], ["Zr", 0.348, 0.4885, 0.7341], ["O", 0.4975, 0.0094, 0.6472], ["O", 0.3777, 0.4137, 0.776], ["Zr", 0.5277, 0.586, 0.804], ["O", 0.3431, 0.1893, 0.9635], ["O", 0.6668, 0.8444, 0.6473], ["O", 0.7693, 0.9486, 0.7798], ["O", 0.0558, 0.1661, 0.7655], ["O", 0.3096, 0.4874, 0.8294], ["O", 0.9833, 0.0174, 0.6498], ["O", 0.1502, 0.8217, 0.9615], ["Zn", 0.8464, 0.3338, 0.6702], ["O", 0.3444, 0.1794, 0.6478], ["O", 0.3385, 0.6698, 0.6479], ["Zr", 0.6024, 0.1451, 0.7305], ["O", 0.0133, 0.4167, 0.7013], ["O", 0.5514, 0.4125, 0.8159], ["O", 0.3175, 0.8825, 0.8312], ["O", 0.2733, 0.0845, 0.7699], ["O", 0.166, 0.3215, 0.9636], ["O", 0.5004, 0.5082, 0.9627], ["Zr", 0.2298, 0.388, 0.8703], ["Zn", 0.1767, 0.5147, 0.6713], ["O", 0.0209, 0.8769, 0.8072], ["O", 0.1469, 0.4441, 0.7596], ["Zr", 0.9761, 0.1506, 0.9368], ["O", 0.1687, 0.3412, 0.6495], ["O", 0.506, 0.6871, 0.7606], ["O", 0.2072, 0.2915, 0.7175], ["O", 0.6811, 0.6841, 0.8438], ["O", 0.837, 0.1703, 0.9639], ["O", 0.1942, 0.9644, 0.9004], ["O", 0.3306, 0.6274, 0.7061], ["Zn", 0.453, 0.8244, 0.7761], ["O", 0.1059, 0.7383, 0.7049], ["Zr", 0.3486, 0.3521, 0.934], ["Zn", 0.622, 0.5274, 0.8804], ["Zn", 0.1054, 0.5742, 0.7809], ["O", 0.9299, 0.5602, 0.7641], ["O", 0.1872, 0.8608, 0.6476], ["Zr", 0.7262, 0.8151, 0.7459], ["Zr", 0.386, 0.1157, 0.8827], ["Zn", 0.0101, 0.7074, 0.6675], ["O", 0.7618, 0.458, 0.87], ["Zn", 0.7919, 0.3792, 0.7812], ["O", 0.0154, 0.7248, 0.8638], ["O", 0.0729, 0.5607, 0.8247], ["O", 0.5092, 0.0059, 0.9655]]}, "structure_after_r2scan": {"lattice_angstrom": [[9.228, 5.328, 0.0], [-9.228, 5.328, 0.0], [0.0, 0.0, 44.842]], "sites_fractional": [["Si", 0.0, 0.5017, 0.6109], ["Si", 0.1687, 0.8369, 0.6105], ["Si", 0.9952, 1.0, 0.6126], ["Si", 0.1668, 0.3337, 0.6125], ["Si", 0.3331, 0.6669, 0.6116], ["Si", 0.3368, 0.1699, 0.6117], ["Si", 0.5006, 0.5018, 0.612], ["Si", 0.6636, 0.832, 0.6094], ["Si", 0.4998, 0.0005, 0.6107], ["Si", 0.6701, 0.3339, 0.6099], ["Si", 0.8323, 0.6668, 0.6123], ["Si", 0.8323, 0.1649, 0.61], ["C", 0.167, 0.6681, 0.5974], ["C", 0.3344, 0.0032, 0.5969], ["C", 0.1664, 0.1663, 0.5988], ["C", 0.3333, 0.4996, 0.5978], ["C", 0.4979, 0.8332, 0.5968], ["C", 0.5021, 0.3356, 0.5977], ["C", 0.6661, 0.6661, 0.5973], ["C", 0.8318, 0.999, 0.5966], ["C", 0.6669, 0.1665, 0.5966], ["C", 0.8344, 0.5016, 0.5969], ["C", 0.9994, 0.8351, 0.5981], ["C", 0.0006, 0.3339, 0.5977], ["Si", 0.1667, 0.6668, 0.5552], ["Si", 0.3334, 0.0007, 0.555], ["Si", 0.1665, 0.1662, 0.5557], ["Si", 0.3333, 0.4998, 0.5555], ["Si", 0.4991, 0.833, 0.5549], ["Si", 0.5002, 0.3339, 0.5552], ["Si", 0.6665, 0.666, 0.5552], ["Si", 0.8332, 0.9996, 0.5548], ["Si", 0.6666, 0.1664, 0.5548], ["Si", 0.8337, 0.5005, 0.555], ["Si", 0.9996, 0.8338, 0.5556], ["Si", 0.0003, 0.3336, 0.5553], ["C", 0.1667, 0.5, 0.5411], ["C", 0.3333, 0.8333, 0.5411], ["C", 0.1667, 1.0, 0.5411], ["C", 0.3333, 0.3333, 0.5411], ["C", 0.5, 0.6667, 0.5411], ["C", 0.5, 0.1667, 0.5411], ["C", 0.6667, 0.5, 0.5411], ["C", 0.8333, 0.8333, 0.5411], ["C", 0.6667, 1.0, 0.5411], ["C", 0.8333, 0.3333, 0.5411], ["C", 0.0, 0.6667, 0.5411], ["C", 0.0, 0.1667, 0.5411], ["Si", 0.1667, 0.5, 0.4988], ["Si", 0.3333, 0.8333, 0.4988], ["Si", 0.1667, 1.0, 0.4988], ["Si", 0.3333, 0.3333, 0.4988], ["Si", 0.5, 0.6667, 0.4988], ["Si", 0.5, 0.1667, 0.4988], ["Si", 0.6667, 0.5, 0.4988], ["Si", 0.8333, 0.8333, 0.4988], ["Si", 0.6667, 1.0, 0.4988], ["Si", 0.8333, 0.3333, 0.4988], ["Si", 0.0, 0.6667, 0.4988], ["Si", 0.0, 0.1667, 0.4988], ["C", 0.1667, 0.6667, 0.4848], ["C", 0.3333, 0.0, 0.4848], ["C", 0.1667, 0.1667, 0.4848], ["C", 0.3333, 0.5, 0.4848], ["C", 0.5, 0.8333, 0.4848], ["C", 0.5, 0.3333, 0.4848], ["C", 0.6667, 0.6667, 0.4848], ["C", 0.8333, 0.0, 0.4848], ["C", 0.6667, 0.1667, 0.4848], ["C", 0.8333, 0.5, 0.4848], ["C", 0.0, 0.8333, 0.4848], ["C", 0.0, 0.3333, 0.4848], ["Si", 0.1667, 0.6667, 0.4427], ["Si", 0.3333, 0.0, 0.4427], ["Si", 0.1667, 0.1667, 0.4427], ["Si", 0.3333, 0.5, 0.4427], ["Si", 0.5, 0.8333, 0.4427], ["Si", 0.5, 0.3333, 0.4427], ["Si", 0.6667, 0.6667, 0.4427], ["Si", 0.8333, 0.0, 0.4427], ["Si", 0.6667, 0.1667, 0.4427], ["Si", 0.8333, 0.5, 0.4427], ["Si", 0.0, 0.8333, 0.4427], ["Si", 0.0, 0.3333, 0.4427], ["C", 1.0, 0.5, 0.4288], ["C", 0.1667, 0.8333, 0.4288], ["C", 0.0, 0.0, 0.4288], ["C", 0.1667, 0.3333, 0.4288], ["C", 0.3333, 0.6667, 0.4288], ["C", 0.3333, 0.1667, 0.4288], ["C", 0.5, 0.5, 0.4288], ["C", 0.6667, 0.8333, 0.4288], ["C", 0.5, 1.0, 0.4288], ["C", 0.6667, 0.3333, 0.4288], ["C", 0.8333, 0.6667, 0.4288], ["C", 0.8333, 0.1667, 0.4288], ["Si", 1.0, 0.5, 0.3865], ["Si", 0.1667, 0.8333, 0.3865], ["Si", 0.0, 0.0, 0.3865], ["Si", 0.1667, 0.3333, 0.3865], ["Si", 0.3333, 0.6667, 0.3865], ["Si", 0.3333, 0.1667, 0.3865], ["Si", 0.5, 0.5, 0.3865], ["Si", 0.6667, 0.8333, 0.3865], ["Si", 0.5, 1.0, 0.3865], ["Si", 0.6667, 0.3333, 0.3865], ["Si", 0.8333, 0.6667, 0.3865], ["Si", 0.8333, 0.1667, 0.3865], ["C", 0.1667, 0.6667, 0.3725], ["C", 0.3333, 0.0, 0.3725], ["C", 0.1667, 0.1667, 0.3725], ["C", 0.3333, 0.5, 0.3725], ["C", 0.5, 0.8333, 0.3725], ["C", 0.5, 0.3333, 0.3725], ["C", 0.6667, 0.6667, 0.3725], ["C", 0.8333, 0.0, 0.3725], ["C", 0.6667, 0.1667, 0.3725], ["C", 0.8333, 0.5, 0.3725], ["C", 0.0, 0.8333, 0.3725], ["C", 0.0, 0.3333, 0.3725], ["H", 0.1667, 0.6667, 0.3486], ["H", 0.3333, 0.0, 0.3486], ["H", 0.1667, 0.1667, 0.3486], ["H", 0.3333, 0.5, 0.3486], ["H", 0.5, 0.8333, 0.3486], ["H", 0.5, 0.3333, 0.3486], ["H", 0.6667, 0.6667, 0.3486], ["H", 0.8333, 0.0, 0.3486], ["H", 0.6667, 0.1667, 0.3486], ["H", 0.8333, 0.5, 0.3486], ["H", 0.0, 0.8333, 0.3486], ["H", 0.0, 0.3333, 0.3486], ["Si", 0.0035, 0.498, 0.0015], ["Si", 0.165, 0.8318, 0.9978], ["Si", 0.9972, 0.9982, 0.9994], ["Si", 0.1657, 0.3321, 0.0003], ["Si", 0.3368, 0.6722, 0.998], ["Si", 0.3322, 0.1655, 0.0001], ["Si", 0.4979, 0.4982, 0.0], ["Si", 0.6647, 0.8325, 0.0004], ["Si", 0.5021, 0.0003, 0.0016], ["Si", 0.6674, 0.3328, 0.0004], ["Si", 0.8354, 0.6655, 0.9996], ["Si", 0.8338, 0.1679, 0.0006], ["C", 0.1694, 0.6679, 0.0135], ["C", 0.3324, 0.999, 0.0132], ["C", 0.1653, 0.1645, 0.0137], ["C", 0.3332, 0.5021, 0.0129], ["C", 0.5003, 0.833, 0.0145], ["C", 0.4998, 0.333, 0.0138], ["C", 0.6668, 0.6653, 0.0132], ["C", 0.8319, 0.9992, 0.0138], ["C", 0.668, 0.1681, 0.0146], ["C", 0.8348, 0.4995, 0.014], ["C", 0.9997, 0.8334, 0.0131], ["C", 0.0007, 0.3314, 0.0148], ["Si", 0.1678, 0.6673, 0.0557], ["Si", 0.3325, 0.9994, 0.0557], ["Si", 0.1661, 0.1658, 0.0559], ["Si", 0.3331, 0.5008, 0.0556], ["Si", 0.4996, 0.8327, 0.0563], ["Si", 0.4999, 0.3332, 0.0561], ["Si", 0.6667, 0.6663, 0.0559], ["Si", 0.833, 0.9998, 0.056], ["Si", 0.6672, 0.1672, 0.0564], ["Si", 0.8334, 0.4999, 0.0561], ["Si", 0.0001, 0.8334, 0.0556], ["Si", 0.0002, 0.3327, 0.0565], ["C", 0.1667, 0.5, 0.0701], ["C", 0.3333, 0.8333, 0.0701], ["C", 0.1667, 1.0, 0.0701], ["C", 0.3333, 0.3333, 0.0701], ["C", 0.5, 0.6667, 0.0701], ["C", 0.5, 0.1667, 0.0701], ["C", 0.6667, 0.5, 0.0701], ["C", 0.8333, 0.8333, 0.0701], ["C", 0.6667, 1.0, 0.0701], ["C", 0.8333, 0.3333, 0.0701], ["C", 0.0, 0.6667, 0.0701], ["C", 0.0, 0.1667, 0.0701], ["Si", 0.1667, 0.5, 0.1123], ["Si", 0.3333, 0.8333, 0.1123], ["Si", 0.1667, 1.0, 0.1123], ["Si", 0.3333, 0.3333, 0.1123], ["Si", 0.5, 0.6667, 0.1123], ["Si", 0.5, 0.1667, 0.1123], ["Si", 0.6667, 0.5, 0.1123], ["Si", 0.8333, 0.8333, 0.1123], ["Si", 0.6667, 1.0, 0.1123], ["Si", 0.8333, 0.3333, 0.1123], ["Si", 0.0, 0.6667, 0.1123], ["Si", 0.0, 0.1667, 0.1123], ["C", 0.1667, 0.6667, 0.1264], ["C", 0.3333, 0.0, 0.1264], ["C", 0.1667, 0.1667, 0.1264], ["C", 0.3333, 0.5, 0.1264], ["C", 0.5, 0.8333, 0.1264], ["C", 0.5, 0.3333, 0.1264], ["C", 0.6667, 0.6667, 0.1264], ["C", 0.8333, 0.0, 0.1264], ["C", 0.6667, 0.1667, 0.1264], ["C", 0.8333, 0.5, 0.1264], ["C", 0.0, 0.8333, 0.1264], ["C", 0.0, 0.3333, 0.1264], ["Si", 0.1667, 0.6667, 0.1685], ["Si", 0.3333, 0.0, 0.1685], ["Si", 0.1667, 0.1667, 0.1685], ["Si", 0.3333, 0.5, 0.1685], ["Si", 0.5, 0.8333, 0.1685], ["Si", 0.5, 0.3333, 0.1685], ["Si", 0.6667, 0.6667, 0.1685], ["Si", 0.8333, 0.0, 0.1685], ["Si", 0.6667, 0.1667, 0.1685], ["Si", 0.8333, 0.5, 0.1685], ["Si", 0.0, 0.8333, 0.1685], ["Si", 0.0, 0.3333, 0.1685], ["C", 1.0, 0.5, 0.1824], ["C", 0.1667, 0.8333, 0.1824], ["C", 0.0, 0.0, 0.1824], ["C", 0.1667, 0.3333, 0.1824], ["C", 0.3333, 0.6667, 0.1824], ["C", 0.3333, 0.1667, 0.1824], ["C", 0.5, 0.5, 0.1824], ["C", 0.6667, 0.8333, 0.1824], ["C", 0.5, 1.0, 0.1824], ["C", 0.6667, 0.3333, 0.1824], ["C", 0.8333, 0.6667, 0.1824], ["C", 0.8333, 0.1667, 0.1824], ["Si", 1.0, 0.5, 0.2246], ["Si", 0.1667, 0.8333, 0.2246], ["Si", 0.0, 0.0, 0.2246], ["Si", 0.1667, 0.3333, 0.2246], ["Si", 0.3333, 0.6667, 0.2246], ["Si", 0.3333, 0.1667, 0.2246], ["Si", 0.5, 0.5, 0.2246], ["Si", 0.6667, 0.8333, 0.2246], ["Si", 0.5, 1.0, 0.2246], ["Si", 0.6667, 0.3333, 0.2246], ["Si", 0.8333, 0.6667, 0.2246], ["Si", 0.8333, 0.1667, 0.2246], ["C", 0.1667, 0.6667, 0.2387], ["C", 0.3333, 0.0, 0.2387], ["C", 0.1667, 0.1667, 0.2387], ["C", 0.3333, 0.5, 0.2387], ["C", 0.5, 0.8333, 0.2387], ["C", 0.5, 0.3333, 0.2387], ["C", 0.6667, 0.6667, 0.2387], ["C", 0.8333, 0.0, 0.2387], ["C", 0.6667, 0.1667, 0.2387], ["C", 0.8333, 0.5, 0.2387], ["C", 0.0, 0.8333, 0.2387], ["C", 0.0, 0.3333, 0.2387], ["H", 0.1667, 0.6667, 0.2625], ["H", 0.3333, 0.0, 0.2625], ["H", 0.1667, 0.1667, 0.2625], ["H", 0.3333, 0.5, 0.2625], ["H", 0.5, 0.8333, 0.2625], ["H", 0.5, 0.3333, 0.2625], ["H", 0.6667, 0.6667, 0.2625], ["H", 0.8333, 0.0, 0.2625], ["H", 0.6667, 0.1667, 0.2625], ["H", 0.8333, 0.5, 0.2625], ["H", 0.0, 0.8333, 0.2625], ["H", 0.0, 0.3333, 0.2625], ["Zr", 0.9638, 0.7579, 0.9003], ["Zn", 0.5086, 0.1616, 0.9433], ["O", 0.2484, 0.1799, 0.8621], ["O", 0.4947, 0.1836, 0.6987], ["O", 0.5048, 0.5018, 0.6494], ["O", 0.7914, 0.1929, 0.7568], ["Zr", 0.2511, 0.6236, 0.8357], ["O", 0.6519, 0.8227, 0.9635], ["O", 0.0026, 0.1321, 0.8243], ["O", 0.577, 0.2603, 0.7584], ["O", 0.7514, 0.968, 0.9122], ["O", 0.6758, 0.9559, 0.8459], ["Zr", 0.9499, 0.4714, 0.8697], ["Zn", 0.8463, 0.1518, 0.8441], ["Zr", 0.5366, 0.8809, 0.931], ["O", 0.7415, 0.2172, 0.8173], ["O", 0.9841, 0.9991, 0.9623], ["O", 0.1272, 0.2152, 0.9117], ["Zn", 0.4892, 0.673, 0.6729], ["Zn", 0.6203, 0.2871, 0.838], ["O", 0.3803, 0.4449, 0.8965], ["Zn", 0.6983, 0.0496, 0.7903], ["O", 0.6775, 0.333, 0.6468], ["Zr", 0.6739, 0.8043, 0.8736], ["O", 0.4648, 0.0991, 0.849], ["O", 0.9152, 0.8165, 0.7424], ["Zn", 0.8413, 0.4827, 0.9461], ["Zn", 0.1478, 0.2852, 0.7945], ["Zn", 0.2526, 0.7262, 0.7233], ["O", 0.9011, 0.8806, 0.8712], ["Zr", 0.9556, 0.2191, 0.7305], ["O", 0.9635, 0.2839, 0.8749], ["Zn", 0.2177, 0.8773, 0.793], ["O", 0.4067, 0.9172, 0.7113], ["O", 0.6827, 0.5961, 0.7714], ["O", 0.7361, 0.1135, 0.7022], ["O", 0.1823, 0.0173, 0.6955], ["O", 0.2196, 0.7192, 0.7683], ["O", 0.0072, 0.4909, 0.9653], ["Zr", 0.0984, 0.0155, 0.7346], ["O", 0.8285, 0.6536, 0.9626], ["O", 0.4924, 0.456, 0.7132], ["O", 0.5136, 0.9761, 0.7701], ["O", 0.4713, 0.0085, 0.9101], ["Zn", 0.1589, 0.6588, 0.945], ["O", 0.4935, 0.7534, 0.8953], ["O", 0.6424, 0.7979, 0.7027], ["O", 0.3485, 0.6954, 0.9605], ["O", 0.922, 0.027, 0.7112], ["O", 0.9993, 0.5032, 0.648], ["Zn", 0.8524, 0.7147, 0.8357], ["Zn", 0.4962, 0.9462, 0.8375], ["O", 0.7209, 0.6576, 0.9042], ["Zn", 0.0627, 0.0323, 0.8525], ["O", 0.9762, 0.5746, 0.9126], ["O", 0.4616, 0.267, 0.9105], ["Zn", 0.9346, 0.9741, 0.794], ["Zn", 0.6655, 0.6633, 0.945], ["Zr", 0.7893, 0.9834, 0.6754], ["O", 0.1842, 0.5463, 0.876], ["O", 0.7407, 0.4539, 0.7034], ["Zr", 0.3442, 0.993, 0.6759], ["Zr", 0.5609, 0.3773, 0.6773], ["O", 0.8262, 0.156, 0.6467], ["Zn", 0.6338, 0.4446, 0.7404], ["O", 0.8309, 0.6631, 0.6484], ["Zn", 0.9327, 0.518, 0.7194], ["O", 0.4489, 0.6956, 0.8152], ["Zn", 0.9043, 0.6861, 0.7737], ["Zn", 0.1614, 0.1671, 0.6711], ["O", 0.6687, 0.3314, 0.9633], ["Zn", 0.4057, 0.217, 0.7831], ["Zr", 0.3166, 0.4463, 0.7337], ["O", 0.492, 0.0016, 0.6469], ["O", 0.3495, 0.3683, 0.7753], ["Zr", 0.5057, 0.5392, 0.8023], ["O", 0.3395, 0.1771, 0.9631], ["O", 0.6566, 0.8305, 0.646], ["O", 0.7402, 0.9018, 0.7779], ["O", 0.0351, 0.1234, 0.7643], ["O", 0.2647, 0.4283, 0.8293], ["O", 0.9782, 0.0094, 0.6494], ["O", 0.1559, 0.8219, 0.9619], ["Zn", 0.8335, 0.3187, 0.6694], ["O", 0.3499, 0.1799, 0.6492], ["O", 0.3314, 0.6604, 0.648], ["Zr", 0.5775, 0.0985, 0.7307], ["O", 0.9844, 0.3782, 0.7014], ["O", 0.5263, 0.3639, 0.8144], ["O", 0.2925, 0.8289, 0.8282], ["O", 0.2449, 0.0356, 0.7683], ["O", 0.1669, 0.324, 0.9638], ["O", 0.4903, 0.4943, 0.9624], ["Zr", 0.1974, 0.3439, 0.8721], ["Zn", 0.1617, 0.4956, 0.6709], ["O", 0.9902, 0.8294, 0.8055], ["O", 0.1176, 0.3975, 0.7592], ["Zr", 0.9363, 0.1105, 0.9346], ["O", 0.1661, 0.3316, 0.6494], ["O", 0.4797, 0.6422, 0.7584], ["O", 0.1765, 0.2507, 0.7151], ["O", 0.6504, 0.6447, 0.8416], ["O", 0.841, 0.1714, 0.9638], ["O", 0.1588, 0.9216, 0.8976], ["O", 0.3022, 0.5853, 0.7055], ["Zn", 0.4233, 0.7736, 0.7762], ["O", 0.0784, 0.7002, 0.7057], ["Zr", 0.3247, 0.3308, 0.9361], ["Zn", 0.5922, 0.4575, 0.8879], ["Zn", 0.0709, 0.5252, 0.78], ["O", 0.8948, 0.5092, 0.7635], ["O", 0.1778, 0.8464, 0.6471], ["Zr", 0.6989, 0.7707, 0.7436], ["Zr", 0.3548, 0.0819, 0.885], ["Zn", 0.9993, 0.6943, 0.6678], ["O", 0.7337, 0.4015, 0.8718], ["Zn", 0.7593, 0.3288, 0.7819], ["O", 0.9716, 0.675, 0.8616], ["O", 0.0386, 0.5106, 0.8243], ["O", 0.5159, 0.0051, 0.9655]]}, "definitions": "The barrier for holes is the channel's valence edge less the insulator's, and that for electrons is the insulator's conduction edge less the channel's. By our own rule, the glass's valence edge passes over one filled level for every 20 anions, which in oxides usually puts it 0.2 to 0.7 eV under the highest, and with nitrogen can put it further. Its conduction edge passes over up to as many empty levels that are spread over fewer than ten atoms.", "run_times": ["r²SCAN and HSE06 on the channel's crystal (8 atoms): 8 s on 16 vCPUs (Intel Xeon).", "melt, quench and vibrations of the glass with PET-MAD, 6 runs (120 atoms): 1,782 to 2,508 s each on 4 vCPUs (AMD EPYC).", "r²SCAN relaxation of the glass in the DFT code, 6 runs (120 atoms): 256 to 1,045 s each on 16 vCPUs (Intel Xeon).", "levels of the glass in the DFT code, once with HSE06 and twice with dielectric-dependent PBE0, 6 runs (120 atoms): 547 to 1,359 s each on 16 vCPUs (Intel Xeon).", "melt and quench of the insulator on the channel with PET-MAD, 10 runs (288 atoms): 636 to 2,735 s each on 16 vCPUs (AMD EPYC, Intel Xeon).", "r²SCAN relaxation of the stack in the DFT code, 10 runs (384 atoms): 266 to 591 s each on 16 vCPUs (Intel Xeon)."]}